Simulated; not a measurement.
{"molecule": "PH2(OEt)", "what": "The cross section and rate for the ionisation of ethoxyphosphine by electrons, with its polarisability, in the gas", "formula": "C2H7OP", "ligands": {"OEt": "ethoxo"}, "about": "Each species is calculated as one molecule in vacuum, in its lowest form found. Molecules are chosen to fill series, and some have never been made.", "series": ["The ions of MH2(OEt), in the gas", "The ions of PH2X, in the gas", "The ions of PH₃₋ₙ(OEt)ₙ, in the gas"], "method": {"structure": "The lowest form found of the neutral, a singlet, from starts that the learned potential OrbMol-v2 proposed. It was relaxed in ωB97X-D3(BJ), in PySCF.", "cross_section": "The binary-encounter-Bethe (BEB) model of Kim and Rudd (Phys. Rev. A 50, 3954), a formula with no fitted constant, on the binding and kinetic energies of Hartree–Fock orbitals from PySCF 2.15.1. Those are in def2-TZVP. The level with the largest share (96%) of the orbital that ωB97X-D3(BJ)'s ion lacks is moved to ωB97M-V's vertical ionisation energy, as is any that lies above that, and the others keep Hartree–Fock's energies, which are often too deep. The rates depend strongly on those levels, so they're rougher than the peak. It's the total over all the ions that a collision gives, but leaves out excitation followed by autoionisation. Orbitals of like energies are listed together. Atoms beyond Ne have that basis uncontracted, and SBKJC core potentials, after Huo and Kim (Chem. Phys. Lett. 319, 576). Ionisation from those cores is left out.", "on_G₀W₀'s_levels": "The same sum, on ωB97X-D3(BJ)'s orbitals in that basis, with their binding energies from PySCF's G₀W₀ (density-fitted, by analytic continuation), and with no level moved. Each estimates a band of the photoelectron spectrum, without spin–orbit coupling, though beyond about 20 eV a real band often breaks up into satellites. Levels that DFT puts deeper than 40 eV only keep DFT's energies, and are marked so. A level's make-up is Löwdin's, in the free atoms' orbitals.", "dipole_and_polarisability": "ωB97M-V without its VV10 term, in PySCF, with all electrons in x2c-TZVPPall and diffuse functions. The polarisability is the electronic part alone, from the dipole in small static fields."}, "checks_against_measurements": ["On 13 measured peak cross sections of main-group molecules (etchants, CO2 and halides of Si, Ga, Ge and Sn), BEB on Hartree–Fock's levels is off by a mean of 1.54 Å² (20.6%), and it misses the limits that were set beforehand (20% in values, 50% in their differences, and 85% of those with the right sign). Its mean signed error is -9.8%, and its largest is 3.71 Å². Its differences between related molecules are 38% off, and 10 of the 11 that are clearly not zero have the right sign. On those 13, BEB on G₀W₀'s levels is off by 22.7%, and misses the limits too. On 7 more (alcohols, oxides of nitrogen and C2H2), which are too few to judge, the two are off by 12.5% and 20.6%, or 16.1% and 19.5% with a rough value for SiMe4.", "The rates, and the cross sections away from the peak, aren't checked.", "On 240 measured photoelectron bands up to 20 eV, of 50 small closed-shell molecules with no metal (matched in order), G₀W₀ is off by a mean of 0.24 eV (1.6%) and at most 1.0 eV, which passes the limit of 3% that was set beforehand. On 58 measured first bands of closed shells, many with heavy atoms, G₀W₀ is off by a mean of 0.15 eV (1.3%) and at most 0.5 eV, which passes the limit of 3% that was set beforehand. Radicals' aren't checked.", "On 16 measured polarisabilities (of hydrides, halides, three metallocenes and OsO4), ωB97M-V is off by a mean of 0.31 Å³ (3.6%), which passes the limit of 6% that was set beforehand, as do its trends. It had no case like this one, so this counts as unchecked."], "vertical_ionisation_energy_eV": {"ωB97M-V": 9.89, "PBE0-D3(BJ)": 9.73, "r²SCAN-D4": 9.64, "B2GP-PLYP-D3(BJ)": 9.79, "CCSD(T)": 9.92}, "Hartree–Fock_orbitals_[binding_eV,kinetic_eV,electrons]": [[10.1, 19.7, 2, "moved to the ionisation energy"], [12.2, 45.2, 2], [13.3, 46.5, 2], [13.6, 24.8, 2], [14.7, 30.5, 2], [15.3, 29.4, 2], [16.1, 42.4, 2], [17.8, 35.6, 2], [18.2, 31.3, 2], [22.3, 27.2, 2], [23.5, 34.3, 2], [27.9, 37.9, 2], [37.4, 67.0, 2], [306.2, 435.9, 4], [559.7, 794.4, 2]], "BEB_cross_section_Å²": {"10 eV": 0.0181, "12 eV": 0.377, "15 eV": 1.26, "20 eV": 3.47, "30 eV": 6.95, "50 eV": 9.9, "70 eV": 10.6, "100 eV": 10.3, "200 eV": 8.23, "500 eV": 4.84, "1000 eV": 2.93}, "its_peak": {"eV": 76, "Å²": 10.6}, "BEB_rate_coefficient_for_Maxwellian_electrons_m³_per_s": {"kT = 2 eV": {"value": 2.2e-16, "with_the_methods'_highest_and_lowest_ionisation_energies": [2.1e-16, 2.5e-16]}, "kT = 3 eV": {"value": 1.8e-15, "with_the_methods'_highest_and_lowest_ionisation_energies": [1.8e-15, 2e-15]}, "kT = 5 eV": {"value": 1.3e-14, "with_the_methods'_highest_and_lowest_ionisation_energies": [1.3e-14, 1.3e-14]}, "kT = 10 eV": {"value": 6.9e-14, "with_the_methods'_highest_and_lowest_ionisation_energies": [6.9e-14, 7.1e-14]}}, "on_G₀W₀'s_levels": {"G₀W₀_levels_[binding_eV,kinetic_eV,electrons,make-up]": [[10.0, 21.4, 2, "65% P 3p"], [11.0, 50.0, 2, "60% O 2p, 29% H 1s"], [12.2, 50.4, 2, "48% O 2p, 28% C 2p"], [13.1, 26.0, 2, "48% H 1s, 34% C 2p"], [14.1, 31.2, 2, "49% C 2p, 38% H 1s"], [14.4, 26.8, 2, "34% H 1s, 26% C 2p"], [14.8, 40.3, 2, "49% C 2p, 31% O 2p"], [16.6, 36.2, 2, "30% O 2p, 27% C 2p"], [16.8, 29.1, 2, "50% C 2p, 23% H 1s"], [20.2, 31.1, 2, "32% H 1s"], [21.1, 32.1, 2, "26% H 1s, 24% P 3s"], [24.7, 38.6, 2, "50% C 2s, 24% H 1s"], [31.8, 66.6, 2, "63% O 2s"], [280.2, 435.5, 4, "99% C 1s", "DFT's"], [523.3, 793.8, 2, "100% O 1s", "DFT's"]], "BEB_cross_section_Å²": {"12 eV": 0.408, "15 eV": 1.53, "20 eV": 4.1, "30 eV": 7.97, "50 eV": 11.1, "70 eV": 11.7, "100 eV": 11.4, "200 eV": 9.01, "500 eV": 5.27, "1000 eV": 3.19}, "its_peak": {"eV": 74, "Å²": 11.7}, "BEB_rate_coefficient_for_Maxwellian_electrons_m³_per_s": {"kT = 2 eV": 2.5e-16, "kT = 3 eV": 2.1e-15, "kT = 5 eV": 1.5e-14, "kT = 10 eV": 7.9e-14}, "agreement": "Its first level, at 10.01 eV, is 1% above ωB97M-V's vertical ionisation energy. Its peak is 11% above that on Hartree–Fock's levels, and its rate at kT = 3 eV is 17% above theirs."}, "in_ωB97M-V": {"dipole_moment_D": 1.83, "mean_polarisability_Å³": 8.65}, "atoms_in_ωB97X-D3(BJ)_Å": "P 0.000 0.000 0.000; H 1.019 -0.672 -0.741; H -0.494 0.635 -1.180; C -2.463 -3.031 -0.556; C -1.441 -1.995 -0.974; O -1.090 -1.208 0.162; H -2.053 -3.680 0.220; H -2.745 -3.647 -1.414; H -3.359 -2.546 -0.165; H -1.842 -1.336 -1.755; H -0.535 -2.471 -1.371", "run_times": ["ωB97X-D3(BJ) relaxations of a neutral species, with its vibrations, and its single points in four functionals and with spin–orbit coupling, and its ions at that structure, its Hartree–Fock orbitals and its dipole in small fields, in PySCF (11 atoms): 375 s on 4 vCPUs (Intel Xeon).", "ωB97X-D3(BJ) single points of a neutral and its cation, with the neutral's Hartree–Fock orbitals and G0W0 levels, in PySCF (11 atoms): 45 s on 4 vCPUs (AMD EPYC)."]}